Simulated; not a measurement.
{"formula": "AuAsS", "space_group": "Pca2_1", "property": "phonon spectrum", "method": {"name": "harmonic phonons by finite displacements in r²SCAN+rVV10", "program": "The DFT code for the forces and phonopy 4.13 for the interpolation, with our own scripts for the force constants and sums", "known_error": "In our tests of r²SCAN on insulators without moments, the highest optical frequency at Γ, without any longitudinal shift, was typically 1.3% from the measured one (91 crystals) and the entropy at 298 K 1.2% (62), with nine in ten within about 6 and 4%, but one soft polar mode was 30% too low."}, "notes": ["The force constants are from frozen waves at 8 distinct wavevectors, on a superlattice that is at least 11 Å across.", "The LO–TO splitting is from Born charges and ε∞ found by perturbation theory with r²SCAN.", "The optical frequencies at Γ are without the shift of the longitudinal modes.", "The sums over the modes are given whether or not the crystal survives to each temperature, and leave out anharmonicity and thermal expansion.", "An instability between the calculated wavevectors could be missed, as could a weak one to a uniform strain.", "The Debye temperature is that of a Debye spectrum with the same mean frequency, and can lie far from the usual one, which rests on the sound waves.", "The dispersion's lines are in the reciprocal axes of the conventional cell, and run from Γ up to the wave that doubles the primitive cell. A point with * is interpolated, which is least sure for the lowest branches, and can make a real mode imaginary. At ζ = 0 the longitudinal modes have their shift for that direction.", "Wavevectors q are in the reciprocal axes of the conventional cell.", "The values leave out spin–orbit coupling."], "caution": "Some of these results are doubtful; see the notes after them.", "values": {"has_imaginary_modes": false, "highest_frequency_cm-1": 370, "optical_frequencies_at_gamma_cm-1": [20, 26, 44, 62, 64, 102, 103, 108, 108, 116, 119, 126, 139, 188, 189, 191, 194, 224, 224, 235, 235, 237, 240, 242, 243, 299, 300, 309, 312, 348, 349, 361, 361], "highest_longitudinal_frequency_at_gamma_cm-1": 367, "frequencies_at_zone_boundary_cm-1": {"q = (1/2, 0, 0)": [15, 15, 19, 19, 37, 37, 64, 64, 102, 102, 108, 108, 118, 118, 133, 133, 189, 189, 193, 193, 224, 224, 235, 235, 239, 239, 244, 244, 300, 300, 310, 310, 348, 348, 361, 361], "q = (0, 1/2, 0)": [36, 36, 44, 48, 66, 68, 69, 73, 92, 101, 103, 108, 109, 109, 115, 118, 192, 194, 195, 198, 210, 215, 226, 231, 238, 240, 256, 257, 307, 308, 310, 311, 361, 364, 365, 365], "q = (0, 0, 1/2)": [37, 37, 38, 38, 70, 70, 72, 72, 100, 100, 101, 101, 109, 109, 118, 118, 194, 194, 195, 195, 225, 225, 227, 227, 242, 242, 243, 243, 309, 309, 310, 310, 362, 362, 363, 363], "q = (1/2, 0, 1/2)": [38, 38, 38, 38, 71, 71, 71, 71, 101, 101, 101, 101, 113, 113, 113, 113, 194, 194, 194, 194, 226, 226, 226, 226, 243, 243, 243, 243, 309, 309, 309, 309, 363, 363, 363, 363], "q = (1/2, 1/2, 0)": [40, 40, 44, 44, 68, 68, 71, 71, 97, 97, 107, 107, 109, 109, 115, 115, 193, 193, 196, 196, 212, 212, 230, 230, 238, 238, 257, 257, 308, 308, 309, 309, 364, 364, 365, 365], "q = (0, 1/2, 1/2)": [44, 44, 45, 45, 83, 83, 86, 86, 90, 90, 92, 92, 119, 119, 120, 120, 181, 181, 181, 181, 224, 224, 226, 226, 251, 251, 255, 255, 312, 312, 313, 313, 369, 369, 370, 370], "q = (1/2, 1/2, 1/2)": [44, 44, 44, 44, 84, 84, 84, 84, 91, 91, 91, 91, 120, 120, 120, 120, 181, 181, 181, 181, 226, 226, 226, 226, 252, 252, 252, 252, 313, 313, 313, 313, 370, 370, 370, 370]}, "dispersion_cm-1": {"(ζ, 0, 0)": {"ζ = 0": [0, 0, 0, 20, 26, 44, 62, 65, 102, 103, 108, 108, 116, 119, 126, 139, 188, 190, 191, 194, 224, 224, 235, 236, 237, 240, 243, 244, 299, 300, 309, 312, 348, 349, 361, 362], "ζ = 1/4*": [8, 11, 19, 22, 24, 43, 63, 64, 102, 103, 108, 108, 116, 118, 128, 137, 189, 189, 192, 194, 224, 224, 235, 236, 238, 240, 243, 244, 299, 300, 309, 311, 348, 349, 361, 362], "ζ = 1/2": [15, 15, 19, 19, 37, 37, 64, 64, 102, 102, 108, 108, 118, 118, 133, 133, 189, 189, 193, 193, 224, 224, 235, 235, 239, 239, 244, 244, 300, 300, 310, 310, 348, 348, 361, 361]}, "(0, ζ, 0)": {"ζ = 0": [0, 0, 0, 20, 26, 44, 62, 65, 103, 104, 108, 108, 116, 119, 125, 139, 189, 189, 191, 194, 224, 224, 235, 235, 237, 240, 242, 243, 299, 300, 312, 314, 348, 349, 361, 367], "ζ = 1/4*": [11, 35, 42, 43, 57, 59, 63, 66, 94, 94, 107, 110, 110, 115, 118, 131, 191, 192, 193, 196, 216, 218, 230, 233, 238, 240, 251, 251, 302, 304, 312, 312, 354, 356, 364, 367], "ζ = 1/2": [36, 36, 44, 48, 66, 68, 69, 73, 92, 101, 103, 108, 109, 109, 115, 118, 192, 194, 195, 198, 210, 215, 226, 231, 238, 240, 256, 257, 307, 308, 310, 311, 361, 364, 365, 365]}, "(0, 0, ζ)": {"ζ = 0": [0, 0, 0, 20, 26, 44, 62, 65, 102, 103, 108, 109, 116, 121, 125, 139, 188, 189, 193, 194, 224, 226, 235, 235, 237, 240, 242, 243, 300, 308, 309, 312, 348, 354, 361, 361], "ζ = 1/4*": [15, 36, 41, 41, 46, 54, 67, 67, 98, 100, 107, 108, 114, 114, 116, 130, 189, 193, 194, 196, 224, 224, 232, 232, 240, 241, 242, 243, 304, 307, 311, 311, 354, 358, 362, 363], "ζ = 1/2": [37, 37, 38, 38, 70, 70, 72, 72, 100, 100, 101, 101, 109, 109, 118, 118, 194, 194, 195, 195, 225, 225, 227, 227, 242, 242, 243, 243, 309, 309, 310, 310, 362, 362, 363, 363]}}, "density_of_states": {"bin_width_cm-1": 20, "percent_of_modes": [1, 5, 8, 5, 9, 15, 2, 0, 0, 11, 2, 11, 10, 0, 0, 11, 0, 2, 9]}, "mean_frequency_cm-1": 184, "mean_frequency_by_element_cm-1": {"Au": 103, "As": 181, "S": 269}, "debye_temperature_of_the_mean_frequency_K": 353, "widest_gap_cm-1": 42, "branch_groups": [{"branches": 16, "range_cm-1": [0, 139], "kinetic_energy_percent": {"Au": 62, "As": 27, "S": 11}}, {"branches": 4, "range_cm-1": [181, 198], "kinetic_energy_percent": {"As": 73, "Au": 16, "S": 11}}, {"branches": 8, "range_cm-1": [210, 257], "kinetic_energy_percent": {"As": 45, "S": 40, "Au": 15}}, {"branches": 4, "range_cm-1": [299, 314], "kinetic_energy_percent": {"S": 91}}, {"branches": 4, "range_cm-1": [348, 370], "kinetic_energy_percent": {"S": 75, "As": 24}}], "zero_point_energy_meV_per_atom": 34.3, "vibrational_free_energy_meV_per_atom": {"50 K": 33, "100 K": 28, "200 K": 8, "298 K": -23, "600 K": -159, "1000 K": -399}, "vibrational_entropy_J_per_K_mol_atoms": {"50 K": 5.3, "100 K": 13.0, "200 K": 25.5, "298 K": 34.4, "600 K": 51.0, "1000 K": 63.6}, "isochoric_heat_capacity_J_per_K_mol_atoms": {"50 K": 7.8, "100 K": 14.7, "200 K": 21.0, "298 K": 23.0, "600 K": 24.4, "1000 K": 24.8}, "isochoric_specific_heat_at_298_K_J_per_g_K": 0.227, "mean_on_site_force_constant_N_per_m": {"Au": 175, "As": 175, "S": 152}, "rms_displacement_along_one_axis_at_298_K_Å": {"Au": 0.111, "As": 0.108, "S": 0.112}, "rms_displacement_along_one_axis_at_0_K_Å": {"Au": 0.035, "As": 0.042, "S": 0.051}, "rms_displacement_by_axis_at_298_K_Å": {"Au": {"a": 0.154, "b": 0.081, "c": 0.08}, "As": {"a": 0.132, "b": 0.091, "c": 0.096}, "S": {"a": 0.148, "b": 0.089, "c": 0.09}}}, "structure": {"cell": {"a": 7.948, "b": 5.825, "c": 5.666}, "sites": [["Au", "4a", 0.0016, 0.2494, 0], ["As", "4a", 0.0988, 0.1393, 0.4011], ["S", "4a", 0.0871, 0.6406, 0.1033]], "relaxed_in": "r²SCAN+rVV10", "starting_structure": "a calculated one from the Alexandria database"}, "ground_state": {"method": "r²SCAN+rVV10", "program": "dft", "energy_above_hull_meV_per_atom": 5, "magnetic_order": "none"}, "notes_on_the_results": {"notes": ["The zone's boundary is listed only where a wave doubles the cell. The softest mode there has 66% of its kinetic energy on Au, 24% on As and 10% on S, and moves the atoms mostly along b.", "The displacements are rough, since they rest on long waves that slide layers, chains or molecules past one another.", "The remaining notes are on the crystal's structure and ground state.", "At its size, the gap in r²SCAN+rVV10 is typically 20 to 40% too narrow, by our tests, and can be under half the real one."]}, "run_times": {"this_property": ["r²SCAN+rVV10 single point, 82 runs: from 10 s (12 atoms, 256 k-points) to 61 s (24 atoms, 128 k-points) on 16 vCPUs, summing to 53 min.", "r²SCAN DFPT permittivity and Born charges with their ground state (12 atoms, 96 k-points, further k-points of its own for the field's response): 5.2 min on 4 vCPUs (Intel Xeon Platinum 8488C).", "phonopy, phonon spectrum and thermal properties from given force constants (12 atoms): 3 s on 4 vCPUs (Intel Xeon).", "phonopy, phonon density of states from given force constants (12 atoms): 1 s on 4 vCPUs (Intel Xeon).", "phonopy, phonon dispersion from given force constants (12 atoms): 1 s on 4 vCPUs (Intel Xeon).", "Together these used 14 vCPU-hours."]}}